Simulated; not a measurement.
{"material": "amorphous Si at 2.332 g/cm³", "nominal_atomic_percent": {"Si": 100.0}, "how_its_cells_were_made": "Learned potentials (NEPs) cooled 6 melts of about 100 atoms (starting temperature 1800 to 2000 K) at 1.6 to 1.7 K/ps, at the stated density. Of several coolings of each, the amorphous one of lowest energy was annealed by the learned potential PET-MAD. The amorphous ones were 6 from NEP89. VASP, in r²SCAN+rVV10 without spin, then relaxed each glass's atoms at 0 K. Springs hindered gas molecules from forming while it was hot. The density is an input. So fast a quench leaves far more dangling bonds than a real film has, and the composition may really crystallise or unmix.", "cell": "Number 3 of 6. One cell's values scatter about the glass's.", "atoms_in_the_cell": {"Si": 100}, "structure": {"method": "A learned potential's quench, last relaxed in r²SCAN+rVV10 by our DFT code.", "cubic_cell_side_angstrom": 12.599, "positions_angstrom": {"Si": [[0.92, 9.55, 12.15], [10.85, 1.73, 1.49], [7.91, 3.49, 12.55], [9.86, 8.39, 3.62], [8.73, 11.1, 12.19], [5.65, 4.26, 4.35], [9.01, 11.2, 6.6], [6.17, 8.65, 1.27], [6.35, 6.28, 10.63], [6.65, 6.31, 4.36], [11.17, 10.77, 1.82], [0.89, 5.05, 9.27], [11.93, 8.72, 1.04], [6.42, 8.45, 11.56], [7.19, 3.68, 8.08], [4.43, 1.6, 6.88], [2.67, 1.78, 2.77], [4.05, 4.55, 0.92], [4.51, 6.5, 9.13], [8.37, 12.58, 10.45], [11.44, 2.69, 5.61], [9.31, 7.93, 5.78], [0.42, 5.14, 0.48], [6.9, 6.58, 2.0], [0.28, 3.01, 10.29], [10.18, 4.86, 2.92], [10.98, 12.35, 0.09], [7.75, 9.27, 6.99], [3.85, 10.84, 3.01], [7.05, 1.61, 11.5], [0.31, 10.37, 5.26], [1.8, 1.28, 0.65], [12.47, 11.76, 3.48], [8.21, 5.32, 9.46], [11.61, 12.13, 8.5], [3.65, 4.99, 3.23], [5.91, 2.41, 9.63], [11.04, 9.88, 8.75], [0.7, 7.26, 6.61], [2.96, 8.47, 12.41], [7.68, 12.43, 8.23], [1.1, 3.33, 5.78], [5.36, 0.44, 5.14], [7.54, 1.23, 5.06], [4.36, 10.93, 5.38], [11.9, 6.62, 9.9], [11.14, 1.04, 3.87], [7.36, 10.7, 1.51], [12.14, 7.62, 3.11], [8.34, 1.82, 7.21], [9.94, 6.65, 8.61], [9.17, 10.57, 2.99], [11.0, 6.49, 6.52], [10.12, 4.67, 5.27], [3.97, 8.72, 8.67], [5.33, 9.22, 6.75], [5.08, 1.4, 3.03], [0.13, 8.79, 10.04], [2.1, 12.31, 3.61], [10.65, 1.61, 7.55], [10.64, 0.44, 10.46], [7.04, 2.69, 3.33], [3.71, 3.08, 10.19], [9.16, 6.82, 2.08], [3.3, 7.36, 3.7], [1.27, 11.21, 8.14], [8.95, 3.08, 1.95], [8.68, 8.95, 11.3], [1.22, 8.25, 4.56], [3.66, 2.42, 12.43], [5.36, 3.75, 6.61], [2.56, 6.04, 12.43], [1.7, 5.19, 7.07], [0.86, 11.95, 12.15], [9.21, 12.34, 4.53], [2.93, 5.31, 10.28], [5.4, 0.32, 8.63], [2.19, 11.85, 6.04], [9.02, 8.79, 8.98], [8.13, 5.75, 6.09], [1.6, 8.85, 8.23], [10.73, 2.61, 9.71], [2.13, 1.54, 6.89], [4.34, 11.9, 10.54], [4.84, 7.29, 5.48], [3.9, 8.79, 1.94], [9.51, 4.17, 11.01], [5.13, 0.58, 12.37], [10.93, 9.7, 6.46], [1.68, 3.8, 3.59], [4.06, 5.61, 7.02], [0.13, 2.82, 0.15], [10.08, 7.6, 0.09], [1.96, 1.79, 9.25], [2.06, 12.24, 10.11], [6.22, 5.14, 0.18], [12.49, 5.24, 2.7], [4.49, 9.55, 10.79], [11.09, 5.72, 11.84], [5.46, 12.08, 1.8]]}}, "density": {"method": "It's an input.", "g_per_cm3": 2.33}, "pressure": {"method": "The static pressure at that density, in r²SCAN+rVV10 by our DFT code.", "known_error": "It was within 1.5 GPa of VASP's in 19 films. It depends on the quench, and isn't a prediction of a deposited film's stress.", "gpa": 0.4}, "thermal_conductivity": {"method": "Calculated by the harmonic theory of Allen and Feldman, in r²SCAN+rVV10 without spin, by our plane-wave PAW DFT code. That relaxed the cell's atoms again at its volume, to 0.003 eV/Å, and found its force constants by perturbation theory, at 500 eV and the k-point (¼, ¼, ¼). They were interpolated to 4×4×4 wavevectors. The long-ranged forces of the Born charges are left out in this cell, where the filled and empty levels at that k-point, which may be a defect's, lie within 0.5 eV, and the levels there are smeared by 0.05 eV. A mode's diffusivity sums its couplings to the others by the heat flux, and we gave that sum's delta function a Gaussian's standard deviation of 1.1 meV, which is four spacings of the lower half of the modes. The modes have Bose–Einstein statistics, and the structure is frozen at every temperature. Anharmonicity, the long free paths of sound waves, any electrons' heat and a film's interfaces are left out.", "known_error": "It failed its check, and can read far too low. For 17 films of silicon nitride, silicon and carbon at room temperature, it gave a median 0.7 of the measured value, and 0.4 to 1.0 for eight in ten. It told them apart no better than one constant does. Hydrogenated silicon came out at a third of the measured value, and a bulk diamond-like carbon at under a tenth. Three carbon films read 0.8 to 1.5 at room temperature, and 0.4 to 0.9 at 100 K.", "cautions": ["Some of these results are doubtful; see the notes after them."], "at_300_k_w_per_m_k": 0.918, "along_x_y_and_z_at_300_k_w_per_m_k": [0.928, 0.887, 0.937], "by_temperature_w_per_m_k": {"100 K": 0.547, "150 K": 0.725, "200 K": 0.824, "250 K": 0.882, "300 K": 0.918, "400 K": 0.957, "500 K": 0.977, "600 K": 0.988}, "notes_on_the_results": {"cautions": ["In this cell, halving or doubling the Gaussian changes the value at 300 K by 15%.", "In this cell, halving or doubling the Gaussian changes the value at 100 K by 21%."]}}, "run_times": ["r²SCAN+rVV10 relaxation, perturbation theory and Allen–Feldman sums in our DFT code (100 atoms): 1,564 s on 16 vCPUs (AMD EPYC)."]}